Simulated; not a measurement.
{"formula": "K2ReO4", "space_group": "C2/m", "property": "magnetic ground state among collinear orders", "method": {"name": "r²SCAN", "program": "dft", "known_error": "On insulators without a U in our tests, it told rightly whether a magnet has a net moment or is an antiferromagnet in 124 of 135, missed measured ordered moments by 0.4 μB on average, and gave an order to 9 of 22 that really have none. Its competing phases and elements may have used any of our builds. Put on one zero, their energies agreed within 0.13 meV per atom in nine of ten, but about one magnetic run in fifty ended in another state."}, "notes": ["The moments are spins alone, and a site's is that within a sphere whose radius is about 0.4 of its atom's shortest bond.", "A label such as O1 counts that element's sites, in the structure's order.", "The values with spin–orbit coupling rest on a further run, with no atom moved and the spins started along c. All the others leave it out."], "caution": "Some of these results are doubtful; see the notes after them.", "values": {"magnetic_order": "antiferromagnetic", "kind_of_order_is_decided_in_this_method": true, "net_moment_μB_per_formula_unit": 0.0, "site_moments_μB": {"Re": [0.28, -0.28], "O1": [0.06, -0.06], "O2": [0.07, -0.07], "O3": [0.07, -0.07]}, "with_spin_orbit": {"sizes_of_spin_moments_μB": {"Re": 0.28}}, "without_it_on_the_same_k_points": {"sizes_of_spin_moments_μB": {"Re": 0.28}}, "list_of_orders": [{"order": "the ground state's order (spins opposed in none of the Re–Re pairs at 4.20 Å, half at 4.69 Å and all at 7.41 Å)", "energy_meV_per_magnetic_atom": -4.6}, {"order": "spins opposed in none of the Re–Re pairs at 4.20 Å, half at 4.69 Å and none at 7.41 Å", "energy_meV_per_magnetic_atom": -4.6}, {"order": "spins opposed in none of the Re–Re pairs at 4.20 Å, all at 4.69 Å and none at 7.41 Å", "energy_meV_per_magnetic_atom": -4.5}, {"order": "spins opposed in all of the Re–Re pairs at 4.20 Å, half at 4.69 Å and none at 7.41 Å", "energy_meV_per_magnetic_atom": -4.3}, {"order": "parallel spins", "energy_meV_per_magnetic_atom": 0}]}, "structure": {"cell": {"a": 12.606, "b": 6.147, "c": 7.409, "beta": 117.34}, "sites": [["K", "4i", 0.0115, 0, 0.235], ["K", "4i", 0.3448, 0, 0.2523], ["Re", "4i", 0.3226, 0, 0.769], ["O", "4i", 0.1632, 0, 0.6391], ["O", "4i", 0.4209, 0, 0.6566], ["O", "8j", 0.1464, 0.2474, 0.1002]], "relaxed_in": "r²SCAN", "starting_structure": "a calculated one, made by putting other elements into a structure from the Materials Project or the Crystallography Open Database and relaxing it with the learned potential PET-OMat"}, "ground_state": {"method": "r²SCAN", "program": "dft", "energy_above_hull_meV_per_atom": 33}, "notes_on_the_results": {"notes": ["By their coarse meshes of k-points, the list's energies can be several meV off.", "Spins are parallel out to 4.20 Å, and opposed in half of the Re–Re pairs at 4.69 Å and in half at 5.50 Å. The spins form alternating (1 1 −1) layers, 4.7 Å apart.", "This is the lowest state found from 13 collinear starts. The list's distances and energies, per Re, are from rougher runs with fewer k-points, on the structure relaxed from parallel spins. With the full k-points, and relaxed only where that promised a gain, this state lies 4.6 meV per Re below parallel spins. Relaxing this order promised next to no gain, so its structure is the one to which the parallel start relaxed. The list leaves out further states, from −4.3 up.", "Where a spin is spread over several atoms, as here, the gap in r²SCAN was typically about half of HSE06's in our tests."]}}